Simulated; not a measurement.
{"property": "core-level binding energies and their shifts (XPS)", "surface": "hydroxylated bixbyite In₂O₃(111), with 3.4 bridging OH per nm²", "species": "What this step leaves on the surface.", "step": "Surface group's replacement, on hydroxylated bixbyite In₂O₃(111), with 3.4 bridging OH per nm²: H₂O₂ replaces a surface OH with OOH, releasing H₂O", "equation": "OH* + H₂O₂ → OOH* + H₂O", "notation": "A star marks what is bound to the surface.", "molecules": ["H₂O₂, hydrogen peroxide", "H₂O, water"], "structure_from": "r²SCAN+rVV10 in our DFT code relaxed it, after a search with a learned potential. In that functional the step's energy is -0.41 eV, where a negative one is downhill. That doesn't show that the step occurs, and the product may have lower forms.", "series": ["Core levels after a step on several surfaces: H₂O₂ replaces a surface OH with OOH, releasing H₂O, changing the surface", "Core levels after a step on hydroxylated bixbyite In₂O₃(111), with 3.4 bridging OH per nm²: HY replaces a surface OH with Y, releasing H₂O, changing the molecule HY"], "slab": "The slab was cut from the bulk crystal, with 3 trilayers, of which the lowest is held. Water was split on it, at places that were sought with the learned potential PET-MAD and ranked in r²SCAN+rVV10. Its back has the same ending, which is held too. Here its cell has 79 O, 48 In and 12 H in all, on 1.78 nm², which makes 0.56 of the added species per nm².", "definition": "A binding energy is the energy that takes one electron out of that atom's core shell, with the other electrons relaxed and the nuclei held, as in the main line of an X-ray photoelectron spectrum (XPS). It counts from the clean face's vacuum level, with the substrate's own lines held where they are on the clean face, as spectra are aligned in practice. A measured spectrum counts from the sample's Fermi level, and so lies several eV lower, so it's the distances between the lines here, the substrate's included, that compare with one. A shift is this line less the other, so that a positive one is a higher binding energy. Its initial-state part is the change in the depth of the shell's Kohn–Sham level without a hole, and its final-state part is the rest, which is negative where the hole is better screened. Satellites, multiplets and vibrations are left out.", "method": "Plane-wave PAW DFT in VASP 6.6.1, in r²SCAN, HSE06 and PBEsol, all on that one structure, with a cutoff of 450 eV, real-space projectors, Gaussian smearing of 0.05 eV, the Γ point, and the Coulomb kernel cut off across the vacuum. The PAW files are O, In_d and H. Each energy is the difference of two self-consistent total energies, with and without the hole (ΔSCF). The hole is spherical and has no spin, and the rest of the core is frozen. The runs have no spin. The electron leaves the slab. Our own classical correction turns the thin slab, with a hole in every cell, into a thick solid with one hole. It treats the hole as a charge in a layered dielectric (after Komsa and Pasquarello, Phys. Rev. Lett. 110, 095505, 2013), whose permittivity is the slab's own answer to a field in r²SCAN. With a hole the bands' fillings are held, with few or no empty bands, so VASP's warnings of too few bands and of their order are expected. The energy is minimised until a step gains under 3 meV, or for at most 16 steps (twice, if those still gain over 30), in PBEsol from the ground state's orbitals, and then in each other functional from the last one's. That aims at the state which grows out of the ground state, though where the hole pulls an empty level down, electrons can drift into it. Charges are Bader's, from critic2, and count the hole's own. They're only a rough guide to a shift, since a hole makes its atom's basin swell, and the border between two atoms of one element moves easily. So a species' gain of Bader electrons overstates what the hole draws from the slab, most of all where its atom is bonded to the surface. A bond here is a distance within about 0.4 Å of the sum of two covalent radii.", "scale": "The calculation gives only differences, so each functional is made to match one measured line of each element, which no shift depends on: O 1s at 539.9 eV in H2O gas (as given by Ozaki et al., 2016); In 3d5/2 at 443.9 eV from the Fermi level in indium (as given by the X-Ray Data Booklet), with HSE06 made to match r²SCAN on InMe3 gas instead. ", "known_errors": "Our lab check was on OH, water and small molecules on oxides, half of them on TiO₂. r²SCAN missed 14 measured shifts between two lines of one element in one sample by 0.30 eV on average, or 11% of their mean size (HSE06 by 0.31 eV and PBEsol by 0.29 eV), and by 1.1 at most, and had the right sign in 14 of the 14 of 0.2 eV or more. It missed 4 distances between lines of unlike elements by 0.34 eV on average, or 0.16% (HSE06 by 0.26 eV and PBEsol by 0.53 eV), and by 0.5 at most. That met our own marks. The scale of In is set in a metallic crystal, and carries over to other materials less well. On such scales r²SCAN's binding energies of gases were off from measurements by -0.1 to +0.1 eV for Sn, -1.2 to -0.3 eV for Ti, -1.1 to -0.3 eV for Cr, +0.3 to +0.4 eV for Fe and +0.2 to +0.9 eV for Co (at most 0.3%), and no other element was tested. A distance between such a line and another element's has that error too, and shifts between like compounds should be surer. On the molecules by which we chose the PAW files, r²SCAN's shifts differed on average from those of all-electron PySCF, whose whole core relaxes, by 0.03 eV for O (2%; 8 molecules; 0.05 eV in the final-state part alone) and 0.04 eV for In (2%; 3 molecules; 0.08 eV in the final-state part alone). In tests on a few insulators and semiconductors, a line moved by 0.03 eV on average and 0.16 at most with the holes twice as far apart, at the same coverage (21 holes, in PBEsol); by 0.03 eV on average and 0.10 at most with a thicker slab (9 holes, in PBEsol); by 0.01 eV on average and 0.08 at most with a finer k-mesh (15 holes, in PBEsol); by 0.03 eV on average and 0.13 at most with a cutoff of 600 eV and exact projectors (9 holes, in r²SCAN). Between our thin slabs of one compound, the distance of the substrate's own lines from each other varies by up to about 0.4 eV (0.7 in SrTiO₃). No shift of a surface species from a free molecule was checked against measurements, and such a one also has the error of the face's vacuum level. The lines are for this coverage, and include the field of the species in the other cells. In three PBEsol tests outside metals, a quarter of the coverage moved a line by 0.14 to 0.37 eV, or 14 to 27% of the species' change to the vacuum level. A line also depends on its structure: bonds 0.02 Å shorter moved one molecule's Hf 4f by 0.22 eV.", "substrate": {"about": "Its own lines are of a hole on one atom near the clean slab's middle, which is only 4 Å under its outermost atoms, moved by their initial-state shifts to the mean of that element's atoms there.", "binding_energy_eV": {"In 3d5/2": {"r²SCAN": 448.24, "HSE06": 448.26, "PBEsol": 448.19}, "O 1s": {"r²SCAN": 533.87, "HSE06": 533.83, "PBEsol": 534.06}}, "standard_deviation_of_those_atoms'_levels_in_r²SCAN_eV": {"In": 0.26, "O": 0.22}, "electronic_permittivity_in_the_slab's_middle_in_r²SCAN": 4.3, "change_of_the_vacuum_level_from_the_clean_face's_in_r²SCAN_eV": 0.0}, "lines": [{"line": "O 1s", "atom": "O1", "which_is": "O in HO2, bonded to O, and to 2 In of the surface", "atoms_like_it_with_itself": 1, "bond_lengths_ang": {"O": [1.47], "surface In": [2.29, 2.4]}, "height_over_the_clean_face's_outermost_heavy_atom_ang": 0.0, "doubt": "Its energy was slow to settle, probably as electrons drifted into a level that the hole pulls down. So every functional's value may include some or all of that transfer, and a measured line may be split, or lie higher. ", "binding_energy_eV": {"r²SCAN": 536.31, "HSE06": 536.49, "PBEsol": 536.34}, "shifts": [{"from": "the substrate's own line", "eV": {"r²SCAN": 2.44, "HSE06": 2.66, "PBEsol": 2.29}, "initial-state_part_in_r²SCAN_eV": 1.7, "final-state_part_in_r²SCAN_eV": 0.74}, {"from": "free H2O2's O bonded to H and O", "eV": {"r²SCAN": -4.57, "HSE06": -4.41, "PBEsol": -4.63}, "initial-state_part_in_r²SCAN_eV": -1.3, "final-state_part_in_r²SCAN_eV": -3.27}], "in_r²SCAN": {"bader_charge_without_and_with_the_hole_e": [-0.62, -0.34], "species'_gain_of_bader_electrons_with_the_hole": 0.46, "correction_for_the_hole's_images_already_included_eV": 1.77}}, {"line": "O 1s", "atom": "O2", "which_is": "O in HO2, bonded to H and O, and to In of the surface", "atoms_like_it_with_itself": 1, "bond_lengths_ang": {"H": [0.97], "O": [1.47], "surface In": [2.45]}, "height_over_the_clean_face's_outermost_heavy_atom_ang": 0.3, "doubt": "Its energy was slow to settle, probably as electrons drifted into a level that the hole pulls down. So every functional's value may include some or all of that transfer, and a measured line may be split, or lie higher. ", "binding_energy_eV": {"r²SCAN": 538.22, "HSE06": 538.32, "PBEsol": 538.21}, "shifts": [{"from": "the substrate's own line", "eV": {"r²SCAN": 4.35, "HSE06": 4.49, "PBEsol": 4.15}, "initial-state_part_in_r²SCAN_eV": 3.11, "final-state_part_in_r²SCAN_eV": 1.24}, {"from": "free H2O2's O bonded to H and O", "eV": {"r²SCAN": -2.65, "HSE06": -2.58, "PBEsol": -2.77}, "initial-state_part_in_r²SCAN_eV": 0.11, "final-state_part_in_r²SCAN_eV": -2.76}], "in_r²SCAN": {"bader_charge_without_and_with_the_hole_e": [-0.72, -0.51], "species'_gain_of_bader_electrons_with_the_hole": 0.39, "correction_for_the_hole's_images_already_included_eV": 1.8}}, {"line": "In 3d5/2", "atom": "In3", "which_is": "surface In bonded to 5 O, and to O of the species", "atoms_like_it_with_itself": 3, "bond_lengths_ang": {"O": [2.09, 2.14, 2.17, 2.25, 2.3], "species O": [2.29]}, "height_over_the_clean_face's_outermost_heavy_atom_ang": -1.3, "binding_energy_eV": {"r²SCAN": 448.68, "HSE06": 448.73, "PBEsol": 448.59}, "shifts": [{"from": "the substrate's own line", "eV": {"r²SCAN": 0.44, "HSE06": 0.47, "PBEsol": 0.4}, "initial-state_part_in_r²SCAN_eV": 0.29, "final-state_part_in_r²SCAN_eV": 0.15}], "in_r²SCAN": {"bader_charge_without_and_with_the_hole_e": [1.94, 2.37], "range_of_the_like_atoms'_initial-state_shifts_from_this_one_eV": [-0.06, 0.06], "correction_for_the_hole's_images_already_included_eV": 1.69}}], "agreement_of_the_functionals": {"shifts_whose_sign_they_agree_on": 5, "shifts_whose_sign_they_disagree_on": 0, "their_mean_span": "0.24 eV, or 8% of the shifts' mean size"}, "clean_face's_top_atoms'_binding_energies_in_r²SCAN_eV": ["O bonded to H and 2 In, 0.0 Å deep: 535.39", "In bonded to 6 O, 1.2 Å deep: 448.66", "O bonded to H and 3 In, 0.3 Å deep: 536.43", "O bonded to 3 In, 0.8 Å deep: 533.67", "In bonded to 5 O, 1.3 Å deep: 448.44", "O bonded to 4 In, 2.2 Å deep: 533.57", "O bonded to 4 In, 1.9 Å deep: 534.00", "In bonded to 5 O, 1.7 Å deep: 448.78"], "structure": {"about": "In Å, with z along the outward normal. The atoms with lines are numbered, and the rest of the species and the slab's nearest atoms follow.", "cell_ang": [[14.324, 0.0, 0.0], [-7.162, 12.405, 0.0], [0.0, 0.0, 21.0]], "atoms": ["O1 0.00 0.00 0.00", "O2 0.24 -1.41 0.32", "In3 1.75 0.71 -1.30", "H -0.35 -1.54 1.08", "O -0.01 1.38 -2.22", "O 1.66 -1.21 -2.25", "O 1.77 2.79 -0.71", "O 3.54 1.48 -2.43", "O 3.50 -0.40 -0.33", "In -1.84 0.53 -1.44", "In 0.15 -2.76 -1.72", "H 3.53 -0.52 0.62", "O -1.62 -1.66 -1.95", "O 1.85 -3.75 -0.97", "In -0.17 3.48 -1.27", "In 3.51 3.59 -1.62", "O -2.08 2.64 -0.84", "In 5.20 0.53 -1.51"]}, "run_times": ["the ground state of a slab in VASP, in PBEsol and then r²SCAN and then HSE06, with its answer to a field (139 atoms): 5,190 s on 16 vCPUs (AMD EPYC).", "a core hole of a slab in VASP, in PBEsol and then r²SCAN and then HSE06, 3 runs (139 atoms): 3,046 to 3,839 s each on 16 vCPUs (AMD EPYC, Intel Xeon)."]}